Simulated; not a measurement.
{"formula": "PbMnH2Cl8", "space_group": "C2/m", "property": "magnetic ground state among collinear orders", "method": {"name": "r²SCAN+U+rVV10 (U = 1.7 eV on Mn)", "program": "dft", "known_error": "On oxides and halides with a U in our tests, it told rightly whether a magnet has a net moment or is an antiferromagnet in 158 of 184, missed measured ordered moments by 0.3 μB on average, and gave an order to 10 of 11 that really have none. Its competing phases and elements may have used any of our builds. Put on one zero, their energies agreed within 0.13 meV per atom in nine of ten, but about one magnetic run in fifty ended in another state."}, "notes": ["The moments are spins alone, and a site's is that within a sphere whose radius is about 0.4 of its atom's shortest bond.", "A label such as Cl3 counts that element's sites, in the structure's order.", "The values with spin–orbit coupling rest on a further run, with no atom moved and the spins started along c. All the others leave it out.", "In our tests on five chlorides and bromides, the gap in r²SCAN with a U was up to 1.5 eV too narrow."], "caution": "Some of these results are doubtful; see the notes after them.", "structure": {"cell": {"a": 10.005, "b": 7.105, "c": 7.83, "beta": 96.49}, "sites": [["Pb", "2a", 0, 0, 0], ["Mn", "2c", 0, 0, 0.5], ["H", "4i", 0.2679, 0, 0.7784], ["Cl", "4i", 0.2284, 0, 0.5311], ["Cl", "4i", 0.2961, 0, 0.9529], ["Cl", "8j", 0.0025, 0.2336, 0.7035]], "relaxed_in": "r²SCAN+U+rVV10 (U = 1.7 eV on Mn)", "starting_structure": "a calculated one from the Alexandria database"}, "values": {"magnetic_order": "antiferromagnetic", "kind_of_order_is_decided_in_this_method": true, "net_moment_μB_per_formula_unit": 0.0, "site_moments_μB": {"Mn": [3.11, -3.11], "Cl3": [0.05, -0.05], "Cl1": [0.03, -0.03]}, "with_spin_orbit": {"sizes_of_spin_moments_μB": {"Mn": 3.11}}, "without_it_on_the_same_k_points": {"sizes_of_spin_moments_μB": {"Mn": 3.11}}, "list_of_orders": [{"order": "the ground state's order (spins opposed in half of the Mn–Mn pairs at 6.14 Å and all at 7.83 Å)", "energy_meV_per_magnetic_atom": -2.1}, {"order": "spins opposed in none of the Mn–Mn pairs at 6.14 Å and all at 7.83 Å", "energy_meV_per_magnetic_atom": -1.9}, {"order": "spins opposed in all of the Mn–Mn pairs at 6.14 Å and all at 7.83 Å", "energy_meV_per_magnetic_atom": -1.2}, {"order": "parallel spins", "energy_meV_per_magnetic_atom": 0}]}, "ground_state": {"method": "r²SCAN+U+rVV10", "program": "dft", "energy_above_hull_meV_per_atom": 54}, "notes_on_the_results": {"notes": ["By their coarse meshes of k-points, the list's energies can be several meV off.", "The crystal's relaxation began in space group P-1 with 12 atoms in the primitive cell, and ended within 0.03 Å of the higher symmetry of space group C2/m.", "Spins are opposed in half of the Mn–Mn pairs at 6.14 Å and in all at 7.11 Å. The spins form alternating (−1 1 1) layers, 4.8 Å apart. With its spins parallel, the net moment is 3.00 μB per formula unit, which counts the spin outside the spheres too.", "This is the lowest state found from ten collinear starts. The list's distances and energies, per Mn, are from rougher runs with fewer k-points, on the structure relaxed from parallel spins. With the two compared states relaxed and with the full k-points, this state lies 2.2 meV per Mn below parallel spins. The list leaves out further states, from +0.1 up."]}}